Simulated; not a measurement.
{"formula": "Ni2NbBO6", "space_group": "Pnma", "property": "dielectric response", "method": {"name": "r²SCAN+U (U = 2.4 eV on Ni) finite displacements for the vibrations and the Born charges, by forces and Berry phases, and HSE06 perturbation theory for the electronic permittivity, at 0 K, in its magnetic order", "program": "dft", "known_error": "In our tests of this method on magnetic insulators in which HSE06 gave a value, most of them with a U, the electronic permittivity was typically 5% from the measured one (12 crystals, whose mean errors reached 10%), and the static one typically 7% (15, many measured at room temperature, whose mean errors reached 21%)."}, "notes": ["Perturbation theory here doesn't take r²SCAN with spin, so the electronic permittivity is HSE06's, on the same structure.", "The indices and the reflectance, at normal incidence, hold well below the gap and above the vibrations, and the polarisability is by Clausius and Mossotti's relation. A single permittivity is a mean over directions, and the single index and the reflectance follow from the mean electronic permittivity. The principal indices are listed lowest first, and the birefringence is their spread.", "Tensors have x along a and y in the plane of a and b, and a Born tensor is that of the atom at its site's listed position, with a row for each direction of the field. An element's sites are numbered in the structure's order.", "The listed frequencies are harmonic, at Γ and transverse, with each degenerate set given once. Stability away from Γ wasn't calculated.", "The remaining notes are on the crystal's structure and ground state.", "In our tests on oxides of divalent Mn or Ni, the gap in r²SCAN with a U was mostly too narrow, by up to 1.8 eV.", "r²SCAN+U can choose the wrong magnetic order, or give one to a crystal that really has none."], "values": {"static_permittivity": 11.8, "electronic_permittivity": 4.31, "ionic_permittivity": 7.45, "refractive_index": 2.08, "principal_refractive_indices": [2.038, 2.078, 2.111], "birefringence": 0.073, "reflectance_below_the_gap": 0.122, "electronic_polarisability_Å3_per_formula_unit": 12.3, "static_permittivity_tensor": [[12.5, 0, 0], [0, 11.6, 0], [0, 0, 11.2]], "electronic_permittivity_tensor": [[4.16, 0, 0], [0, 4.46, 0], [0, 0, 4.32]], "born_charges_e": [{"site": "Ni", "mean": 2.22, "tensor": [[2.02, 0.12, -0.02], [0.05, 2.47, 0.09], [0.09, -0.21, 2.18]]}, {"site": "Nb", "mean": 5.74, "tensor": [[5.58, 0, -0.04], [0, 6.01, 0], [-0.09, 0, 5.63]]}, {"site": "B", "mean": 2.51, "tensor": [[2.78, 0, -0.15], [0, 1.77, 0], [0.66, 0, 2.98]]}, {"site": "O1", "mean": -2.35, "tensor": [[-3.38, 0, -0.64], [0, -1.4, 0], [-1.25, 0, -2.28]]}, {"site": "O2", "mean": -2.06, "tensor": [[-2.07, 0, 0.25], [0, -1.35, 0], [0.12, 0, -2.75]]}, {"site": "O3", "mean": -2.05, "tensor": [[-1.44, -0.39, 0.29], [-0.41, -2.78, 1.4], [0.28, 1.28, -1.93]]}, {"site": "O4", "mean": -2.09, "tensor": [[-2.03, 0.03, 0.27], [0.2, -2.21, -0.2], [0.54, -0.21, -2.03]]}], "infrared_active_frequencies_cm-1": [126, 159, 172, 191, 204, 221, 222, 223, 235, 260, 263, 270, 304, 305, 317, 341, 345, 346, 378, 383, 389, 426, 429, 439, 450, 451, 512, 516, 518, 609, 635, 687, 695, 706, 708, 741, 741, 827, 832, 850, 858, 887, 1013, 1022], "permittivity_that_each_adds": [0.29, 0.0, 0.64, 0.01, 0.02, 0.01, 0.2, 0.01, 0.0, 0.02, 0.0, 0.02, 0.53, 0.65, 0.93, 0.32, 0.71, 0.06, 0.06, 0.43, 0.32, 0.02, 0.15, 0.02, 0.4, 0.0, 0.01, 0.01, 0.0, 0.05, 0.06, 0.12, 0.13, 0.37, 0.17, 0.02, 0.13, 0.02, 0.0, 0.06, 0.22, 0.02, 0.22, 0.0], "other_optical_frequencies_cm-1": [106, 107, 124, 132, 150, 151, 157, 157, 168, 172, 185, 189, 197, 203, 211, 225, 230, 236, 240, 244, 269, 277, 287, 293, 301, 307, 308, 313, 333, 337, 342, 343, 347, 355, 368, 373, 383, 389, 392, 392, 398, 413, 419, 441, 444, 452, 466, 493, 494, 511, 516, 519, 595, 597, 600, 632, 647, 701, 703, 707, 744, 778, 780, 798, 833, 840, 861, 871, 893, 911, 949, 1012, 1024], "highest_polar_longitudinal_frequency_cm-1": 1115}, "structure": {"cell": {"a": 10.091, "b": 8.633, "c": 4.496}, "sites": [["Ni", "8d", 0.1354, 0.0701, 0.0207], ["Nb", "4c", 0.4195, 0.25, 0.0251], ["B", "4c", 0.2261, 0.25, 0.5909], ["O", "4c", 0.0844, 0.25, 0.7168], ["O", "4c", 0.2271, 0.25, 0.2721], ["O", "8d", 0.0393, 0.5836, 0.7587], ["O", "8d", 0.2081, 0.6158, 0.2404]], "relaxed_in": "r²SCAN+U (U = 2.4 eV on Ni)", "starting_structure": "a measured one from the Crystallography Open Database"}, "ground_state": {"method": "r²SCAN+U", "program": "dft", "energy_above_hull_meV_per_atom": 0, "magnetic_order": "antiferromagnetic"}, "notes_on_the_results": {"notes": ["Of the 7.45 that the ions add to the mean permittivity, 0.93 comes from the vibration at 317 cm⁻¹ (kinetic energy 49% O and 44% Ni), 0.71 from that at 345 cm⁻¹ (82% O) and 0.65 from that at 305 cm⁻¹ (78% O and 17% Ni). The lowest vibration that adds 0.1 or more is at 126 cm⁻¹ (50% Nb, 35% Ni and 15% O), and adds 0.29. The polar vibrations' mean frequency, weighted by what each adds and taken over inverse squares, is 290 cm⁻¹.", "The lowest optical vibration's kinetic energy is 47% Ni, 29% O and 20% Nb, and the highest one's 79% B and 21% O.", "The structure's symmetry forbids piezoelectricity.", "For comparison, the crystal was relaxed again and calculated wholly in PBEsol, with a U of 6.2 eV on Ni. Its volume there is 0.3% smaller. Its gap on the k-mesh is then 3.21 eV. That gives a mean electronic permittivity of 4.82 and a static one of 12.3, with the lowest vibration at 102 cm⁻¹. That relaxation, and any run in PBEsol with phonons or Berry phases, count in this record's times, but not in its values."]}, "run_times": {"this_property": ["r²SCAN+U finite-difference Γ-point phonons with their ground state (40 atoms, 45 k-points, spin-polarised): 35 min on 16 vCPUs (AMD EPYC).", "r²SCAN+U single point with Berry-phase polarisation, 35 runs (40 atoms, 45 k-points, spin-polarised): 21 to 65 s each on 16 vCPUs (AMD EPYC), summing to 29 min.", "HSE06 single point (40 atoms, 8 k-points, spin-polarised): 56 s on 16 vCPUs (AMD EPYC).", "HSE06 DFPT permittivity and Born charges with their ground state (40 atoms, 8 k-points, further k-points of its own for the field's response, spin-polarised): 9.1 min on 32 vCPUs (AMD EPYC).", "PBEsol+U single point, 2 runs (40 atoms, spin-polarised): 18 s (45 k-points) and 33 s (108 k-points) on 16 vCPUs (AMD EPYC).", "PBEsol+U relaxation (40 atoms, 45 k-points, spin-polarised, 6 steps): 30 s on 16 vCPUs (AMD EPYC).", "PBEsol+U single point with band energies, 3 runs (40 atoms, 108 k-points, spin-polarised): from 40 s (bands at 20 k-points) to 54 s (bands at 70 k-points) on 16 vCPUs (AMD EPYC), summing to 2.3 min.", "PBEsol+U DFPT Γ-point phonons, permittivity and Born charges with their ground state (40 atoms, 45 k-points, further k-points of its own for the field's response, spin-polarised): 6.8 min on 16 vCPUs (AMD EPYC).", "Together these used 25 vCPU-hours."]}}